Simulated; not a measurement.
{"formula": "TiS", "space_group": "P-6m2", "property": "optical response and colour of a metal", "method": {"name": "r²SCAN", "program": "dft", "known_error": "In our tests on 21 metals, its reflectance near 633 nm missed the measured one by 4 percentage points in the median, but by 19 to 28 in copper, TiN and AuAl₂, and in an earlier test by 38 in VN."}, "notes": ["The spectrum is that of independent particles, without local fields or spin–orbit coupling. The free electrons' damping isn't calculated, but taken as 0.1 eV. The transitions between bands are smeared by 0.1 eV, and their lifetimes, which would smooth peaks and dips, are left out.", "A reflectance is a flat surface's at normal incidence, and the colour is that of its mirror reflection in daylight. They and ε are means over polarisations. The film is free-standing and has that mean ε, and the sunlight is AM1.5G. The sphere is far smaller than the wavelength, and a value for a range is a mean over photon energy. The dip is the lowest clear local minimum from 390 to 750 nm, and its place is only rough."], "caution": "Some of these results are doubtful; see the notes after them.", "structure": {"cell": {"a": 3.266, "c": 3.212}, "sites": [["Ti", "1a", 0, 0, 0], ["S", "1d", "1/3", "2/3", 0.5]], "relaxed_in": "r²SCAN", "starting_structure": "a calculated one from the Materials Project"}, "values": {"unscreened_plasma_energy_of_free_electrons_eV": null, "polarisation_of_plasmon_and_onset": "none, as they are those of the mean ε", "lowest_plasmon_eV": null, "interband_onset_eV": null, "reflectance_percent": {"450 nm": 51, "550 nm": 48, "633 nm": 48, "650 nm": 48}, "permittivity_at_633_nm": {"ε1": 6.9, "ε2": 17}, "dip_in_reflectance": {"wavelength_nm": 400, "reflectance_percent": 39}, "interband_ε2": {"0.5 eV": 22, "0.75 eV": 20, "1 eV": 21, "1.25 eV": 28, "1.5 eV": 25, "2 eV": 17, "3 eV": 10, "5 eV": 8.5}, "colour_CIELAB": {"L*": 75, "a*": 0, "b*": -1, "C*": 1}, "sunlight_absorbed_by_an_opaque_piece_percent": 50, "daylight_through_a_10_nm_film_percent": 25, "width_of_hyperbolic_range_eV": 0.0, "absorption_of_a_small_sphere_in_water_um2_per_um3": {"400 to 700 nm": 15, "700 to 1350 nm": 3.9}, "mean_interband_ε2_from_800_to_2500_nm": 23}, "ground_state": {"method": "r²SCAN", "program": "dft", "energy_above_hull_meV_per_atom": 0, "magnetic_order": "none"}, "notes_on_the_results": {"notes": ["In this method it is a semimetal, whose few free carriers depend on how the Fermi level is smeared. Their plasma energy comes out about 1.3 eV (1.3 across c and 1.4 along c), which is too rough to count as a value, and the plasmon gets none either.", "Up to 8 eV, the mean ε₂ of the transitions between bands has local peaks of 29 at 1.4 eV and 12 at 4.1 eV. It is already over 1 at 0.3 eV, the lowest energy that is looked at, so no onset is given.", "At 633 nm, depending on the polarisation, it reflects 50% across c and 43% along c, a contrast of 8 points by the unrounded values.", "Between 0.5 and 5 eV, a small sphere of it in water absorbs with its most prominent peak at 3.42 eV, where its cross-section for each volume is 35 μm² per μm³ and ε is 0.10 + 8.6i for the polarisation that absorbs most. The sphere's plasmon needs ε₁ near −3.5 and a small ε₂.", "From 6.16 eV to 7.15 eV, ε₁ is negative for one polarisation and positive for another, and that is the widest of several such stretches. But to count as hyperbolic it has to be larger in size than ε₂ in both, and no such range is 0.05 eV wide. Within that stretch it comes nearest at 6.92 eV, where ε is −0.59 + 7.1i across c and 0.63 + 8.3i along c."]}, "run_times": {"this_property": ["r²SCAN single point with independent-particle optics (2 atoms, 2,366 k-points, 15 empty bands): 3.4 min on 4 vCPUs (Intel Xeon)."]}}